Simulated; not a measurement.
{"subject": "Segregation of Cu in place of Si to the Σ11 (113)[1-10] symmetric tilt boundary of NiSi2 (fluorite)", "series": ["Guests in place of Si at the Σ11 (113)[1-10] symmetric tilt boundary of NiSi2 (fluorite), in which the guest changes", "Cu in place of Si at the grain boundaries of NiSi2 (fluorite), in which the boundary changes"], "method": "Plane-wave PAW r²SCAN, at a cutoff of 480 eV, with no spin–orbit coupling, zero-point energy or entropy. The periodic cell has 126 sites and one guest for every 0.72 nm² of the boundary, 8.5 Å from its images. Its size is fixed, and its second boundary, whose atoms are held, is 11.7 Å away. The learned potential PET-MAD proposed forms at the boundary from 41 starts. r²SCAN relaxed 6 of those forms, mostly the likeliest to be lowest. The perfect crystal, in a cell of 96 sites, was searched likewise. Throughout, the perfect crystal included, the guest replaces one Si atom. It may prefer another sort of site, which isn't compared here. A guest beside a vacancy wasn't tried, and a large one may lie lower there. Relaxations ran to 0.015 eV/Å, looser than the program's default, on 5 k-points with a Gaussian smearing of 0.25 eV. Each energy is a single point on 35 k-points, at a smearing of 0.15 eV, with a search for lower electronic states, extrapolated to no smearing. In those the program solves a few k-points and interpolates to the rest, which isn't its default, and the search's trials take a coarser mesh. The other cells' meshes are about as dense. The other methods are such single points on r²SCAN's lowest structures, scaled to their own volume of NiSi2: PBEsol (360 eV, lengths × 1.0007) and RPBE (360 eV, lengths × 1.0174). Neighbours are an element's atoms up to 1.25 times as far as its nearest. A segregation energy is a form's energy less that of the guest's lowest form in the perfect crystal, so a negative one means that the boundary binds it. Whether the guest would dissolve or precipitate isn't tested.", "known_errors": "In our tests on 6 cases in conducting compounds, twice the area moved the lowest segregation energy by 0.03 eV on average (3% of the mean size, and at most 0.05 eV), and the change in the work of separation by 0.02 eV on average (2% of the mean size, and at most 0.03 eV). Harder searches on other potentials found a form over 0.05 eV lower, in the bulk or at the boundary, in 1 of 20 random cases, and on the faces in 1 of 20. The wider cells were of NiAl, RuAl and TiN, the searches were in those, ZrN and TaN, and neither had a silicide or an antisite. ", "lab_check": "Too few measurements could be compared to pass or fail our segregation energies in conducting compounds. Against the only one, a loosely measured free energy in NiAl, r²SCAN bound the guest too strongly, by 438% of the measured size.", "clean_boundary": {"method": "r²SCAN", "crystal": "fluorite", "sigma": 11, "disorientation_deg": 50.48, "energy_J_m2": 0.734, "excess_volume_A": 0.31, "work_of_separation_J_m2": 2.15, "roomiest_hole_radius_A": 2.31, "roomiest_hole_radius_in_the_bulk_A": 2.33, "repeat_in_coincidence_cells": 1, "found_by": "A search of 2,707 trials on interatomic potentials, ranked by the learned PET-MAD, varied the grains' slide, the boundary's number of atoms and its repeat, at the crystal's composition. r²SCAN relaxed the lowest candidates, and this is the lowest of those that ended soundly, or the simplest that ties with it."}, "in_the_perfect_crystal": [{"form": "in place of Si", "r²SCAN": {"site_without_the_guest": {"neighbours": "4 Ni at a mean 2.33 Å and 6 Si at a mean 2.69 Å", "Voronoi_volume_A3": 14.0}, "guest_to_neighbours_A": {"Ni": [2.46, 2.46, 2.46, 2.46], "Si": [2.6, 2.6, 2.6, 2.6, 2.6, 2.61]}, "guest_Voronoi_volume_A3": 13.9, "largest_move_of_the_host_A": 0.13, "guest_Bader_charge_e": 0.08}}], "at_the_boundary": [{"form": "in place of Si, 0.8 Å from the plane", "such_places_per_nm2": 4.16, "r²SCAN": {"site_without_the_guest": {"neighbours": "3 Ni at a mean 2.38 Å and 4 Si at a mean 2.54 Å", "Voronoi_volume_A3": 14.8}, "guest_off_that_site_A": 1.03, "guest_to_neighbours_A": {"Ni": [2.42, 2.43, 2.43], "Si": [2.42, 2.45, 2.47, 2.47, 2.53]}, "guest_Voronoi_volume_A3": 14.0, "largest_move_of_the_host_A": 1.17, "guest_Bader_charge_e": 0.05, "segregation_energy_eV": 0.32}}, {"form": "in place of Si, on the plane (the roomiest site)", "such_places_per_nm2": 4.16, "r²SCAN": {"site_without_the_guest": {"neighbours": "3 Ni at a mean 2.36 Å and 4 Si at a mean 2.48 Å", "Voronoi_volume_A3": 15.3}, "guest_to_neighbours_A": {"Si": [2.33, 2.35, 2.43, 2.47], "Ni": [2.37, 2.39, 2.47]}, "guest_Voronoi_volume_A3": 15.1, "largest_move_of_the_host_A": 0.4, "guest_Bader_charge_e": -0.1, "segregation_energy_eV": 0.45}}, {"form": "in place of Si, 2.1 Å from the plane (the tightest site)", "such_places_per_nm2": 8.31, "r²SCAN": {"site_without_the_guest": {"neighbours": "4 Ni at a mean 2.35 Å and 6 Si at a mean 2.70 Å", "Voronoi_volume_A3": 14.1}, "guest_to_neighbours_A": {"Si": [2.4, 2.54, 2.6, 2.62, 2.68, 2.78], "Ni": [2.46, 2.48, 2.5, 2.51]}, "guest_Voronoi_volume_A3": 14.0, "largest_move_of_the_host_A": 0.17, "guest_Bader_charge_e": 0.06, "segregation_energy_eV": 0.53}}, {"form": "in place of Si, 1.3 Å from the plane", "such_places_per_nm2": 8.31, "r²SCAN": {"site_without_the_guest": {"neighbours": "4 Ni at a mean 2.37 Å and 6 Si at a mean 2.77 Å", "Voronoi_volume_A3": 14.8}, "guest_to_neighbours_A": {"Ni": [2.45, 2.5, 2.53, 2.55], "Si": [2.51, 2.52, 2.53, 2.69, 2.72, 3.13]}, "guest_Voronoi_volume_A3": 15.1, "largest_move_of_the_host_A": 0.15, "guest_Bader_charge_e": 0.09, "segregation_energy_eV": 0.77}}, {"form": "in place of Si, 3.1 Å from the plane", "such_places_per_nm2": 8.31, "r²SCAN": {"site_without_the_guest": {"neighbours": "4 Ni at a mean 2.32 Å and 5 Si at a mean 2.70 Å", "Voronoi_volume_A3": 14.5}, "guest_to_neighbours_A": {"Ni": [2.43, 2.44, 2.47, 2.48], "Si": [2.47, 2.62, 2.64, 2.67, 2.73]}, "guest_Voronoi_volume_A3": 15.0, "largest_move_of_the_host_A": 0.24, "guest_Bader_charge_e": 0.11, "segregation_energy_eV": 1.13}}], "lowest_form": {"segregation_energy_eV": {"r²SCAN": 0.32, "PBEsol": 0.18, "RPBE": 0.08}, "agreement": "The methods agree on the sign. In r²SCAN, PBEsol and RPBE the guest prefers the bulk. They span 0.24 eV, or 75% of the largest."}, "cohesion": {"method": "The cell is parted at the weakest cut that was found for the clean boundary (others may be as weak) by 13 Å of vacuum, with a dipole correction, and relaxed. The change in the work of separation is the guest's energy on the faces less that in its lowest form at the boundary (Rice and Wang's measure), so a positive one strengthens it and a negative one embrittles it. This is ideal brittle parting, with no plasticity, and it matters only as far as the guest gathers there. r²SCAN relaxed 5 of the potential's forms on the faces.", "lab_check": "Too few measurements could be compared to pass or fail our changes to cohesion in conducting compounds. r²SCAN had the right sign for 0 of 2 guests that mechanical tests find to strengthen NiAl's boundaries, or for 2 of 2 with the guest left where the cut finds it. No other compound was checked.", "with_the_guest_in_its_lowest_form_on_or_just_under_either_face": {"form": "0.3 Å beneath the outermost plane of a face that ends in Ni and Si, though open to the vacuum, with one Si site left empty 1.6 Å away", "r²SCAN": {"site_without_the_guest": {"neighbours": "2 Ni at a mean 2.34 Å and 3 Si at a mean 2.60 Å"}, "guest_off_that_site_A": 1.61, "guest_to_neighbours_A": {"Si": [2.4, 2.43, 2.55, 2.71], "Ni": [2.46, 2.71, 2.76]}, "largest_move_of_the_host_A": 0.2, "guest_Bader_charge_e": 0.1, "change_in_work_function_eV": -0.23, "segregation_energy_eV": 1.01}, "change_in_work_of_separation_eV_per_guest": {"r²SCAN": 0.69, "PBEsol": 0.59, "RPBE": 0.46}, "at_this_coverage": {"r²SCAN": {"J_m2": 0.15, "percent_of_the_clean_work": 7.1}}, "agreement": "The methods agree on the sign. In r²SCAN, PBEsol and RPBE it raises the work of separation of the boundary. They span 0.23 eV, or 33% of the largest."}, "with_the_guest_left_where_that_cut_finds_it": {"form": "in place of Si, 0.7 Å beneath the outermost plane of a face that ends in Ni and Si, though open to the vacuum", "r²SCAN": {"site_without_the_guest": {"neighbours": "3 Ni at a mean 2.43 Å and 5 Si at a mean 2.69 Å"}, "guest_to_neighbours_A": {"Ni": [2.47, 2.47, 2.6], "Si": [2.51, 2.51, 2.58, 2.59, 2.61]}, "largest_move_of_the_host_A": 0.24, "guest_Bader_charge_e": 0.02, "change_in_work_function_eV": 0.05, "segregation_energy_eV": 1.54}, "change_in_work_of_separation_eV_per_guest": {"r²SCAN": 1.22, "PBEsol": 1.13, "RPBE": 1.0}, "at_this_coverage": {"r²SCAN": {"J_m2": 0.27, "percent_of_the_clean_work": 12.6}}, "agreement": "The methods agree on the sign. In r²SCAN, PBEsol and RPBE it raises the work of this parting, which isn't the easiest. They span 0.22 eV, or 18% of the largest."}}, "structure": {"about": "The lowest form at the boundary, relaxed in r²SCAN, in Å, from the guest outwards. The boundary is normal to z.", "cell": [[5.713, -6.316, 0.0], [5.713, 6.316, 0.0], [0.0, 0.0, 23.364]], "atoms": "Cu 0.00 0.00 0.00; Ni 2.02 0.84 -1.03; Si 1.87 -1.49 -0.43; Ni -2.02 0.83 -1.06; Ni -0.02 -2.28 0.84; Si 1.26 1.92 0.86; Si -1.91 -1.49 -0.44; Si -1.27 1.94 0.85; Si -0.03 1.32 -2.17; Si 1.81 -1.44 2.13; Si -1.91 -1.47 2.13; Ni 1.86 0.84 2.77; Si -0.07 -3.23 -1.28; Ni -2.05 0.83 2.72; Si -3.40 0.38 0.83; Si 1.87 -0.35 -2.99; Si -1.99 -0.33 -3.02; Si 1.88 3.18 -1.22; Si 3.87 0.28 0.53; Si -1.97 3.16 -1.24; Ni 1.84 -2.62 -2.49; Si -0.11 1.33 3.84; Ni -1.97 -2.58 -2.52; Si -0.05 -2.06 -3.72; Ni -0.06 0.19 -4.26; Si -0.12 -3.21 2.94; Ni 3.80 -2.04 0.83; Ni -0.05 3.64 -2.49; Ni -3.89 -1.95 0.84; Si 3.74 1.41 -2.30; Si -3.90 1.34 -2.19; Si 0.30 -4.60 0.83; Si 1.84 3.19 2.90; Si -2.01 3.18 2.91; Si -0.04 4.90 -0.50; Si 1.80 -0.36 4.67; Si -2.03 -0.32 4.67; Si -0.06 2.49 -4.51; Ni 1.80 -2.64 4.18; Ni -2.01 -2.58 4.20; Si -0.07 4.90 2.17; Ni -0.09 3.66 4.18; Si 3.64 1.41 3.97; Ni -0.18 -5.53 -1.18; Si 3.75 -2.09 -3.72; Si -3.99 1.33 3.83; Ni 3.73 0.18 -4.32; Si -0.10 -2.06 5.39; Ni -3.89 0.19 -4.30; Si 1.82 0.75 -5.49; Si -1.97 0.75 -5.47; Si 1.83 4.25 -3.73; Ni -0.11 0.19 5.95; Si 1.84 -3.82 -4.50; Ni -0.31 -5.52 2.79; Si -1.97 -3.81 -4.54; Si -0.08 -0.99 -6.25; Ni -0.07 -3.24 -5.70; Si -0.08 5.92 -3.06; Si -0.09 2.49 6.18; Ni 1.83 3.07 -5.71; Ni -1.97 3.06 -5.70; Si 3.71 -2.09 5.39; Ni 3.68 0.17 6.00; Si 1.79 4.26 5.40; Ni -3.95 0.20 5.94; Si 3.72 -1.00 -6.29; Si 1.78 0.76 7.16; Si -3.90 -0.99 -6.27; Si -2.03 0.76 7.13; Si 1.80 -3.82 6.17; Si -2.01 -3.81 6.20; Si -0.15 5.94 4.69; Si 1.83 -2.72 -6.98; Ni 1.80 -0.45 -7.50; Ni -1.99 -0.44 -7.48; Si -1.98 -2.71 -6.99; Si -0.08 -5.56 -5.50; Si -0.08 3.60 -6.98; Si -0.11 -0.99 7.93; Ni -0.10 -3.25 7.37; Ni 1.81 3.07 7.38; Si 1.85 1.91 -7.78; Ni -2.00 3.06 7.37; Si -1.96 1.90 -7.78; Si -0.12 0.09 -8.76; Si 3.70 -1.00 7.96; Si -3.93 -0.99 7.93; Si -0.05 -4.41 -7.78; Si -0.12 -5.56 7.16; Ni -0.03 2.43 -8.91; Si 1.81 -2.72 8.65; Si -2.00 -2.71 8.65; Ni 1.78 -0.45 9.17; Si -0.10 3.60 8.65; Ni -2.02 -0.44 9.15; Si 3.69 0.09 -8.76; Ni -0.09 5.87 -7.50; Si -3.92 0.09 -8.75; Si 1.68 -1.62 -9.52; Si 1.84 1.90 9.45; Si -1.96 1.90 9.45; Si -2.12 -1.62 -9.52; Ni 1.88 -3.89 -8.91; Ni -1.93 -3.89 -8.91; Si -0.14 0.09 10.42; Si -0.06 -4.41 9.45; Si -0.22 4.70 -9.52; Ni -0.03 2.43 10.57; Ni -0.11 5.87 9.17; Ni -0.24 -1.03 -10.85; Si -0.70 1.42 -10.85; Si 3.67 0.09 10.42; Si -3.94 0.09 10.42; Si 1.24 2.92 -10.85; Si 3.11 1.42 -10.85; Si -0.66 -3.40 -10.85; Ni 1.88 -3.89 10.57; Si 1.68 -1.62 11.19; Ni -1.93 -3.89 10.57; Ni 3.56 -1.03 -10.85; Si -2.12 -1.62 11.19; Si -2.57 2.92 -10.85; Ni -4.05 -1.03 -10.85; Si 1.21 -4.90 -10.85; Si -0.22 4.70 11.19"}, "run_times": ["relaxations with the learned potential PET-MAD, which propose the guest's sites, 3 runs (96 to 126 atoms): 94 to 252 s each on 16 vCPUs (AMD EPYC, Intel Xeon).", "r²SCAN relaxation, 17 runs (96 to 126 atoms): 52 to 820 s each on 8 vCPUs (AMD EPYC, Intel Xeon).", "r²SCAN single point, with a search for lower electronic states, in the DFT code, 2 runs (96 atoms): 406 to 416 s each on 8 vCPUs (AMD EPYC).", "PBEsol stresses of the perfect crystal, for its lattice, in the DFT code (3 atoms): 6 s on 16 vCPUs (AMD EPYC).", "PBEsol single point, with a search for lower electronic states, in the DFT code, 4 runs (96 to 126 atoms): 127 to 1,006 s each on 8 vCPUs (AMD EPYC, Intel Xeon).", "RPBE stresses of the perfect crystal, for its lattice, in the DFT code (3 atoms): 6 s on 16 vCPUs (AMD EPYC).", "RPBE single point, with a search for lower electronic states, in the DFT code, 4 runs (96 to 126 atoms): 200 to 1,453 s each on 8 vCPUs (AMD EPYC, Intel Xeon).", "r²SCAN single point, with a search for lower electronic states, in the DFT code (126 atoms): 53 s on one H200.", "r²SCAN single point, with a search for lower electronic states, in the DFT code, 5 runs (126 atoms): 340 to 1,196 s each on 16 vCPUs (AMD EPYC, Intel Xeon).", "r²SCAN single point, with a search for lower electronic states, in the DFT code, 3 runs (126 atoms): 42 to 47 s each on one H100.", "PBEsol single point, with a search for lower electronic states, in the DFT code, 3 runs (126 atoms): 20 to 24 s each on one H100.", "RPBE single point, with a search for lower electronic states, in the DFT code, 3 runs (126 atoms): 24 s each on one H100."]}